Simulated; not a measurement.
{"formula": "Nb2PtSi2", "space_group": "C2/m", "property": "Bader charges", "method": {"name": "r²SCAN, with Bader's analysis of the density", "program": "our DFT code", "known_error": "In our tests on over 100 crystals, our DFT code's and VASP's mean charges of an element differed by 0.01 e in the median, and by about 0.3 e at most, in perchlorates, where our DFT code's match a calculation with all the electrons."}, "notes": ["Sites are numbered by element in the order of the structure's list, and are given only where an element's atoms differ by 0.05 e or more.", "A Bader charge is not an oxidation state: in a salt it's usually smaller, and in an alloy it also counts how the atoms share the space.", "Our own script averages the atoms' charges, and gives any maximum of the density on a bond between two like atoms of a non-metal or metalloid to those atoms.", "Electrons between the atoms, as in an electride, count as an atom's unless the density has a maximum there.", "The values leave out spin–orbit coupling."], "values": {"mean_charges_e": {"Nb": 1.07, "Pt": -1.94, "Si": -0.1}, "charges_of_unlike_sites_e": {"Nb1": 1.11, "Nb2": 1.03, "Si1": 0.31, "Si2": -0.51}, "mean_basin_volumes_Å3": {"Nb": 14.6, "Pt": 21.1, "Si": 13.6}}, "structure": {"cell": {"a": 10.166, "b": 3.746, "c": 9.326, "beta": 119.17}, "sites": [["Nb", "4i", 0.0288, 0, 0.1851], ["Nb", "4i", 0.1967, 0, 0.599], ["Pt", "4i", 0.2956, 0, 0.1536], ["Si", "4i", 0.3679, 0, 0.9392], ["Si", "4i", 0.4663, 0, 0.607]], "relaxed_in": "r²SCAN", "starting_structure": "a calculated one from the Alexandria database"}, "ground_state": {"method": "r²SCAN", "program": "our DFT code", "energy_above_hull_meV_per_atom": 42, "magnetic_order": "none"}, "run_times": {"this_property": ["Our DFT code, r²SCAN single point with Bader charges (10 atoms, 675 k-points): 22 s on 16 vCPUs (Intel Xeon)."]}}